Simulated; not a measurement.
{"material": "amorphous SiO₂/largely crystalline HfO₂ with an oxide layer of 75% Zr and 25% Sn", "family": "dipole layers between amorphous silica and largely crystalline hafnia", "design": {"dopant": "Zr", "codopant": "Sn", "share": 25}, "added_cations_1e14_per_cm2": {"Sn": 1.81, "Zr": 5.44}, "method": "Learned potentials made this structure. NEP89 quenched the two films, and PET-MAD relaxed them, and then, with every mass set to 25 u, melted the middle of the stack at 5000 K, held it at 3200 K for 4.5 ps, cooled it to 1400 K in 9 ps and then to 100 K, and relaxed it. r²SCAN at 500 eV (PAW, Γ point, dipole correction) then relaxed it for up to 12 steps, towards 0.12 eV/Å. Atoms tagged 0 stayed where the potentials put them, and those tagged 2 moved as one body. The undoped stacks' and crystalline oxides' values were calculated beforehand in the DFT code, with the same PAW files. A threshold shift is the vacuum step of a blank, which is the same stack with a layer of HfO₂, less this stack's.", "check_against_measurements": "This method missed its check: for six elements, differences between mean shifts were 0.32 V off, where 0.25 was allowed and predicting no change gives 0.44. That supports a large change's direction, and not its size. The other quantities are unchecked. No measured shift was compared for Sn. No measured shift was compared for Zr.", "limits": "There is no silicon channel, gate metal or fixed charge, and the layer was put at the interface by hand. The potentials have no explicit long-range electrostatics. PET-MAD's energies favour large dipoles more than r²SCAN's do, so it probably exaggerates differences between layers. The slab's free faces can set its gap. The melt's height is fixed by an assumed volume for each oxide, which the added thickness mostly repeats.", "note": "This is one small glass. Its step scatters from glass to glass by 0.6 to 1.2 V, depending on the layer, so only the mean of many is a prediction. A state's shares are as the DFT code divides it among the atoms, and another division would give other shares.", "zero_of_the_shifts": "The blank only adds HfO₂ to HfO₂, which should shift nothing, yet its vacuum step lies 0.26 ± 0.05 V from that of the stack with no layer, for an unknown cause. So the zero of these shifts is unsure by about that much, and those from the blank were mostly more negative than the measured ones. This layer's mean shift is negative from the blank and positive from the stack with no layer, so the calculation doesn't show which way it moves a threshold.", "threshold_shift_of_all_cells_V": {"mean": -0.15, "standard_error": 0.069, "cells": 124, "mean_from_the_stack_with_no_layer": 0.107}, "r2SCAN": {"vacuum_step_hafnia_less_silica_eV": -1.225, "slab_gap_eV": 3.676, "highest_filled_state_shares": {"O": 0.95, "Si": 0.01, "Hf": 0.02, "Sn": 0.0, "Zr": 0.02}, "lowest_empty_state_shares": {"O": 0.53, "Si": 0.02, "Hf": 0.15, "Sn": 0.24, "Zr": 0.06}, "threshold_shift_V": 0.458, "largest_force_left_eV_per_angstrom": 0.058, "dopants": {"Sn": {"effective_coordination_number": 6.27, "oxygen_bond_angstrom": 2.114, "share_of_its_oxygens_on_Si": 0.31, "share_of_its_oxygens_on_Hf": 0.77}, "Zr": {"effective_coordination_number": 4.62, "oxygen_bond_angstrom": 2.04, "share_of_its_oxygens_on_Si": 0.48, "share_of_its_oxygens_on_Hf": 0.35}}, "Si_O_Si_bridges": 42, "oxygens_on_one_Si": 12, "O_O_bonds": 0}, "structure_from_the_learned_potentials": {"cell_angstrom": [10.5, 10.5, 29.0], "elements": "O Si Si O O Si Si O O Si O O O O O O Si Si O O O O O Si O O O O O Si O O Si Si Si O O O O O Si O Si O O Si O Si O O O O O O Si Si Si O Si O Si O O O O O Si Si Si O O O O O Hf O O O O O Hf O Hf O Hf O O O O Hf O O O O O Hf O Hf Hf O Hf O O Hf Hf O O O O Hf O O Hf O O Hf Hf O Hf Hf O Hf Hf O O O Hf O O O O Hf O Hf O O Hf Hf O O O O O O O Sn Zr Zr Zr O O O Zr O O Zr O O O Sn O O O O O O Zr O", "tags": "100010010110110111110011000011111010011100101100100110011100101100100111222212212121221211222221122221211212112212211212111111212112211222111111111111111111111111111111", "positions_angstrom": [[0.178, 0.724, 11.607], [0.858, 0.258, 6.415], [0.683, 7.931, 6.067], [0.767, 7.976, 7.697], [5.378, 4.596, 16.404], [5.648, 7.048, 6.321], [1.409, 3.101, 6.48], [0.019, 6.49, 13.949], [6.904, 7.275, 5.269], [1.68, 1.257, 11.895], [9.649, 8.768, 12.414], [8.52, 2.298, 7.942], [2.521, 10.469, 12.322], [5.76, 10.33, 11.632], [2.857, 6.079, 7.786], [4.951, 9.399, 13.909], [0.596, 6.204, 12.431], [6.843, 0.123, 10.476], [9.924, 5.884, 11.361], [2.203, 8.78, 9.746], [10.346, 3.455, 6.222], [1.143, 9.414, 5.533], [1.861, 2.295, 13.136], [9.768, 9.903, 11.294], [4.306, 6.373, 5.665], [8.108, 4.556, 6.721], [7.948, 8.412, 7.354], [8.141, 2.042, 5.469], [6.557, 7.858, 12.387], [7.823, 2.768, 9.355], [3.176, 10.482, 15.347], [1.587, 4.782, 9.818], [6.869, 6.342, 12.947], [8.178, 8.204, 5.733], [5.398, 8.979, 12.423], [1.36, 10.481, 7.938], [1.685, 6.778, 5.539], [2.147, 2.079, 10.557], [6.44, 9.515, 9.35], [1.61, 7.4, 11.93], [8.206, 0.493, 6.023], [6.148, 6.028, 7.47], [2.156, 10.394, 16.628], [6.993, 0.261, 7.118], [1.515, 4.871, 12.576], [2.797, 7.814, 10.882], [1.627, 2.932, 8.067], [8.802, 3.104, 6.546], [10.177, 9.342, 9.802], [5.395, 8.51, 7.051], [6.852, 3.969, 8.972], [8.834, 3.559, 10.404], [3.566, 6.556, 10.232], [9.749, 0.4, 6.537], [2.838, 5.842, 6.192], [2.225, 3.277, 9.51], [8.644, 5.2, 10.643], [7.412, 5.456, 11.698], [6.639, 9.308, 7.786], [1.596, 1.596, 5.847], [1.69, 3.778, 13.75], [2.412, 4.269, 5.907], [3.944, 8.379, 11.911], [6.836, 1.63, 9.921], [9.667, 7.594, 5.543], [8.064, 9.692, 5.028], [3.004, 5.429, 9.248], [0.899, 9.18, 8.788], [7.376, 5.182, 8.038], [8.369, 5.896, 9.16], [0.224, 5.426, 16.335], [3.733, 3.952, 9.271], [4.608, 6.591, 22.161], [4.278, 8.34, 23.972], [3.129, 10.091, 23.546], [7.087, 4.841, 23.925], [8.843, 6.7, 18.428], [9.531, 8.344, 23.969], [7.129, 10.094, 21.966], [0.762, 1.404, 20.302], [0.466, 1.341, 22.439], [0.864, 6.764, 18.236], [5.722, 4.84, 22.447], [8.506, 8.39, 20.193], [3.132, 3.09, 23.543], [1.834, 4.846, 23.922], [7.424, 9.428, 15.18], [7.135, 6.585, 21.964], [6.254, 3.141, 18.374], [7.29, 10.047, 19.784], [4.605, 3.091, 22.153], [4.604, 10.093, 22.161], [9.856, 6.594, 22.156], [1.833, 1.341, 23.912], [9.53, 4.846, 23.972], [2.156, 10.175, 19.888], [3.274, 8.445, 19.729], [8.385, 6.591, 23.549], [5.72, 1.343, 22.45], [9.528, 1.337, 23.967], [8.384, 3.092, 23.554], [5.024, 8.171, 16.453], [1.88, 3.095, 21.959], [7.405, 3.083, 19.998], [4.763, 4.795, 18.637], [7.136, 3.091, 21.968], [3.31, 1.357, 20.122], [9.856, 3.095, 22.164], [3.087, 0.296, 17.923], [9.999, 1.235, 18.492], [9.85, 10.091, 22.151], [7.089, 8.34, 23.918], [2.073, 3.108, 19.8], [1.88, 10.088, 21.959], [1.884, 6.59, 21.959], [10.057, 5.049, 18.298], [7.469, 6.562, 19.883], [4.274, 1.345, 23.972], [4.83, 8.055, 18.434], [3.132, 6.59, 23.547], [6.007, 4.794, 20.352], [6.95, 3.174, 16.402], [2.146, 6.609, 19.798], [8.649, 10.011, 18.275], [0.755, 4.952, 20.178], [7.955, 6.453, 14.177], [0.471, 4.845, 22.445], [0.228, 3.595, 14.495], [1.837, 8.343, 23.916], [8.571, 4.653, 19.781], [0.754, 8.278, 20.331], [8.383, 10.09, 23.548], [7.086, 1.345, 23.927], [9.895, 8.41, 18.653], [6.011, 8.323, 20.24], [4.276, 4.837, 23.966], [0.47, 8.344, 22.441], [5.718, 8.342, 22.447], [2.001, 8.804, 16.926], [6.005, 1.31, 20.242], [6.082, 6.47, 18.45], [8.397, 4.577, 16.922], [5.705, 1.46, 16.49], [5.74, 10.026, 18.273], [0.646, 10.101, 18.578], [9.215, 5.074, 15.044], [2.744, 9.175, 13.837], [9.252, 8.864, 14.436], [5.7, 9.914, 15.817], [9.81, 8.174, 16.337], [8.29, 10.472, 11.08], [9.444, 0.357, 14.214], [9.845, 1.844, 15.274], [0.857, 0.921, 16.41], [8.549, 1.447, 19.887], [4.26, 5.678, 15.084], [2.924, 4.261, 14.68], [8.154, 3.29, 14.713], [8.715, 1.902, 16.941], [4.738, 1.414, 18.5], [3.547, 6.385, 18.108], [5.478, 5.762, 13.56], [3.596, 3.106, 18.287], [2.913, 7.171, 14.78], [0.924, 8.932, 14.506], [0.474, 3.109, 18.367], [1.108, 7.301, 15.974], [3.274, 4.84, 20.084]]}, "structure_after_r2SCAN": {"cell_angstrom": [10.5, 10.5, 29.0], "elements": "O Si Si O O Si Si O O Si O O O O O O Si Si O O O O O Si O O O O O Si O O Si Si Si O O O O O Si O Si O O Si O Si O O O O O O Si Si Si O Si O Si O O O O O Si Si Si O O O O O Hf O O O O O Hf O Hf O Hf O O O O Hf O O O O O Hf O Hf Hf O Hf O O Hf Hf O O O O Hf O O Hf O O Hf Hf O Hf Hf O Hf Hf O O O Hf O O O O Hf O Hf O O Hf Hf O O O O O O O Sn Zr Zr Zr O O O Zr O O Zr O O O Sn O O O O O O Zr O", "tags": "100010010110110111110011000011111010011100101100100110011100101100100111222212212121221211222221122221211212112212211212111111212112211222111111111111111111111111111111", "positions_angstrom": [[0.155, 0.685, 11.444], [0.858, 0.258, 6.415], [0.683, 7.931, 6.067], [0.767, 7.976, 7.697], [5.298, 4.861, 16.305], [5.648, 7.048, 6.321], [1.409, 3.101, 6.48], [-0.012, 6.561, 13.904], [6.904, 7.275, 5.269], [1.609, 1.257, 11.827], [9.653, 8.767, 12.386], [8.52, 2.298, 7.942], [2.498, 10.524, 12.307], [5.703, 10.411, 11.591], [2.857, 6.079, 7.786], [4.937, 9.506, 13.88], [0.569, 6.273, 12.399], [6.821, 0.144, 10.459], [9.939, 5.957, 11.291], [2.195, 8.817, 9.755], [10.346, 3.455, 6.222], [1.143, 9.414, 5.533], [1.578, 2.306, 13.063], [9.732, 9.861, 11.229], [4.306, 6.373, 5.665], [8.108, 4.556, 6.721], [7.948, 8.412, 7.354], [8.141, 2.042, 5.469], [6.544, 7.965, 12.335], [7.847, 2.79, 9.36], [3.128, 10.718, 15.242], [1.586, 4.787, 9.799], [6.86, 6.444, 12.883], [8.178, 8.204, 5.733], [5.37, 9.065, 12.4], [1.36, 10.481, 7.938], [1.685, 6.778, 5.539], [2.17, 2.096, 10.543], [6.425, 9.526, 9.345], [1.611, 7.443, 11.925], [8.206, 0.493, 6.023], [6.148, 6.028, 7.47], [2.122, 10.662, 16.54], [6.993, 0.261, 7.118], [1.482, 4.929, 12.522], [2.793, 7.848, 10.884], [1.627, 2.932, 8.067], [8.802, 3.104, 6.546], [10.124, 9.28, 9.745], [5.395, 8.51, 7.051], [6.852, 3.969, 8.972], [8.846, 3.608, 10.4], [3.552, 6.581, 10.235], [9.749, 0.4, 6.537], [2.838, 5.842, 6.192], [2.242, 3.291, 9.495], [8.656, 5.254, 10.61], [7.433, 5.552, 11.654], [6.639, 9.308, 7.786], [1.596, 1.596, 5.847], [1.598, 3.804, 13.663], [2.412, 4.269, 5.907], [3.931, 8.431, 11.902], [6.872, 1.653, 9.93], [9.667, 7.594, 5.543], [8.064, 9.692, 5.028], [3.002, 5.446, 9.252], [0.899, 9.18, 8.788], [7.376, 5.182, 8.038], [8.373, 5.918, 9.124], [0.18, 5.652, 16.319], [3.745, 3.975, 9.275], [4.526, 6.913, 22.102], [4.196, 8.662, 23.913], [3.048, 10.412, 23.487], [7.005, 5.163, 23.867], [8.774, 6.993, 18.374], [9.45, 8.665, 23.91], [7.048, 10.416, 21.907], [0.68, 1.701, 20.239], [0.384, 1.663, 22.38], [0.802, 7.061, 18.183], [5.641, 5.162, 22.388], [8.418, 8.698, 20.124], [3.051, 3.412, 23.484], [1.753, 5.168, 23.863], [7.389, 9.647, 15.11], [7.054, 6.907, 21.905], [6.187, 3.446, 18.292], [7.224, 10.375, 19.735], [4.524, 3.413, 22.094], [4.522, 10.415, 22.102], [9.775, 6.916, 22.097], [1.752, 1.663, 23.853], [9.449, 5.168, 23.913], [2.073, 10.503, 19.829], [3.184, 8.78, 19.701], [8.304, 6.913, 23.49], [5.639, 1.665, 22.392], [9.447, 1.658, 23.908], [8.302, 3.414, 23.495], [4.93, 8.599, 16.468], [1.798, 3.417, 21.901], [7.315, 3.405, 19.943], [4.682, 5.125, 18.577], [7.054, 3.413, 21.909], [3.233, 1.678, 20.048], [9.774, 3.417, 22.105], [3.026, 0.61, 17.839], [9.927, 1.527, 18.421], [9.768, 10.413, 22.092], [7.008, 8.662, 23.859], [1.996, 3.422, 19.742], [1.798, 10.41, 21.9], [1.803, 6.912, 21.9], [9.984, 5.341, 18.275], [7.382, 6.877, 19.818], [4.193, 1.667, 23.913], [4.741, 8.387, 18.409], [3.051, 6.912, 23.488], [5.916, 5.107, 20.28], [6.908, 3.426, 16.323], [2.072, 6.933, 19.757], [8.584, 10.313, 18.224], [0.673, 5.266, 20.125], [7.909, 6.595, 14.131], [0.389, 5.167, 22.386], [0.186, 3.767, 14.498], [1.755, 8.665, 23.857], [8.485, 4.967, 19.738], [0.662, 8.585, 20.268], [8.302, 10.412, 23.489], [7.005, 1.667, 23.868], [9.817, 8.707, 18.598], [5.932, 8.642, 20.186], [4.195, 5.158, 23.908], [0.388, 8.666, 22.382], [5.637, 8.664, 22.388], [1.969, 9.074, 16.847], [5.923, 1.653, 20.198], [6.009, 6.797, 18.374], [8.349, 4.813, 16.88], [5.644, 1.756, 16.392], [5.692, 10.387, 18.254], [0.586, 10.399, 18.494], [9.197, 5.257, 15.01], [2.748, 9.278, 13.845], [9.197, 9.023, 14.39], [5.672, 10.218, 15.742], [9.77, 8.398, 16.281], [8.244, 10.418, 11.086], [9.443, 0.49, 14.105], [9.773, 2.007, 15.164], [0.806, 1.16, 16.297], [8.466, 1.779, 19.79], [4.16, 5.644, 14.867], [2.915, 4.145, 14.529], [8.099, 3.521, 14.631], [8.649, 2.127, 16.83], [4.669, 1.734, 18.436], [3.475, 6.73, 18.114], [5.452, 5.828, 13.413], [3.527, 3.421, 18.222], [2.901, 7.218, 14.796], [0.913, 9.012, 14.431], [0.4, 3.398, 18.319], [1.086, 7.509, 15.976], [3.19, 5.144, 20.021]]}, "run_times": ["melt and quench of 2 cells with the learned potential PET-MAD, 64 runs (168 atoms): 4,384 to 7,392 s each on 4 vCPUs (AMD EPYC).", "r²SCAN relaxation, 128 runs (168 atoms): 112 to 1,447 s each on 16 vCPUs (AMD EPYC, Intel Xeon).", "HSE06 single point, 4 runs (168 atoms): 461 to 690 s each on 16 vCPUs (AMD EPYC, Intel Xeon)."]}